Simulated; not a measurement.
{"formula": "LiLaTiO4", "space_group": "P4/nmm", "property": "electronic permittivity and Born charges", "method": {"name": "HSE06 perturbation theory, with the ions held, on the structure from r²SCAN", "program": "dft", "known_error": "In our tests of HSE06 on 19 crystals without moments, the electronic permittivity was typically 2% from the measured one, and at worst 35% too low."}, "notes": ["The indices and the reflectance, at normal incidence, hold well below the gap and above the vibrations, and the polarisability is by Clausius and Mossotti's relation. A single permittivity is a mean over directions, and the single index and the reflectance follow from the mean electronic permittivity. The principal indices are listed lowest first, and the birefringence is their spread.", "Tensors have x along a and y in the plane of a and b, and a Born tensor is that of the atom at its site's listed position, with a row for each direction of the field. An element's sites are numbered in the structure's order.", "The structure's stability wasn't tested in HSE06.", "The remaining notes are on the crystal's structure and ground state.", "The gap in r²SCAN is typically 20 to 30% too narrow, by our tests."], "structure": {"origin_choice": 2, "cell": {"a": 3.746, "c": 12.233}, "sites": [["Li", "2a", 0.75, 0.25, 0], ["La", "2c", 0.25, 0.25, 0.3816], ["Ti", "2c", 0.25, 0.25, 0.7965], ["O", "2c", 0.25, 0.25, 0.5768], ["O", "2c", 0.25, 0.25, 0.9416], ["O", "4f", 0.75, 0.25, 0.2428]], "relaxed_in": "r²SCAN", "starting_structure": "a measured one from the Crystallography Open Database"}, "values": {"electronic_permittivity": 4.23, "refractive_index": 2.06, "principal_refractive_indices": [2.026, 2.074, 2.074], "birefringence": 0.048, "reflectance_below_the_gap": 0.12, "electronic_polarisability_Å3_per_formula_unit": 10.6, "electronic_permittivity_tensor": [[4.3, 0, 0], [0, 4.3, 0], [0, 0, 4.1]], "born_charges_e": [{"site": "Li", "mean": 1.15, "tensor": [[1.02, 0, 0], [0, 1.02, 0], [0, 0, 1.42]]}, {"site": "La", "mean": 3.84, "tensor": [[3.8, 0, 0], [0, 3.8, 0], [0, 0, 3.9]]}, {"site": "Ti", "mean": 5.27, "tensor": [[5.68, 0, 0], [0, 5.68, 0], [0, 0, 4.45]]}, {"site": "O1", "mean": -2.58, "tensor": [[-2.53, 0, 0], [0, -2.53, 0], [0, 0, -2.67]]}, {"site": "O2", "mean": -2.09, "tensor": [[-1.28, 0, 0], [0, -1.28, 0], [0, 0, -3.71]]}, {"site": "O3", "mean": -2.79, "tensor": [[-2.01, 0, 0], [0, -4.68, 0], [0, 0, -1.69]]}]}, "ground_state": {"method": "r²SCAN", "program": "dft", "energy_above_hull_meV_per_atom": 23, "magnetic_order": "none"}, "run_times": {"this_property": ["HSE06 single point (14 atoms, 32 k-points): 9 s on 16 vCPUs (AMD EPYC).", "HSE06 DFPT permittivity and Born charges with their ground state (14 atoms, 32 k-points, further k-points of its own for the field's response): 41 s on 16 vCPUs (AMD EPYC).", "Together these used 13 vCPU-minutes."]}}